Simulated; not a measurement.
{"formula": "Cu2BeSnSe4", "space_group": "I-4", "property": "point defect", "of": {"defect": "Cu on Be's site"}, "method": {"name": "HSE06 supercell at one k-point, with the atoms held where r²SCAN left them after a search in PBEsol, and corrected for its size", "program": "VASP 6.6.1, with our DFT code for the band gap and the permittivities, and pydefect 0.10.1 for the correction"}, "notes": ["Charges from +3 to −3 were calculated, in a supercell of 48 atoms whose images lie 10.4 Å apart. There, at one mean-value k-point, away from Γ, VASP relaxed 21 defect structures with PBEsol, and then, with r²SCAN, the best at each charge that the defect held. A relaxation stops, often at its first step in the second functional, once it is predicted to gain under 4 meV more in the first or 8 meV in the second, and that gain is counted. One that runs out of steps may have up to 50 meV left. The size correction (after Kumagai and Oba) uses a static permittivity of 11.9 to 12.5 by axis, from our DFT code's perturbation theory with r²SCAN. That functional gives this crystal a direct gap of only 0.48 eV, so the permittivity is a rough one, from a coarse k-mesh that avoids the points of high symmetry.", "Where Cu has a partly filled d or f shell, its levels are less sure, since its structures and spins come from semilocal functionals, and a hybrid too can misplace such a shell.", "Only the nearest neighbours are listed, so longer bonds may be left out.", "The remaining notes are on the crystal's structure and ground state.", "r²SCAN puts Cu's and Ag's filled d levels too high, so such a compound's gap is typically 0.6 to 1.1 eV too narrow, and can close."], "values": {"host_band_gap_eV": 1.2, "stable_charges": [0, -1], "transition_levels": [{"charges": "0/-1", "above_valence_band_eV": 0.41, "below_conduction_band_eV": 0.79}]}, "structure": {"cell": {"a": 5.593, "c": 11.016}, "sites": [["Cu", "2a", 0, 0, 0], ["Cu", "2c", 0, 0.5, 0.25], ["Be", "2b", 0, 0, 0.5], ["Sn", "2d", 0, 0.5, 0.75], ["Se", "8g", 0.224, 0.2507, 0.3871]], "relaxed_in": "r²SCAN", "starting_structure": "a calculated one, made by putting other elements into a structure from the Materials Project or the Crystallography Open Database and relaxing it with the learned potential PET-OMat"}, "ground_state": {"method": "r²SCAN", "program": "our DFT code", "energy_above_hull_meV_per_atom": 18, "magnetic_order": "none"}, "notes_on_the_results": {"notes": ["VASP then ran HSE06 on three of the defect's structures and on the perfect cell, with the atoms held. Those are the states that were stable in r²SCAN or might become so, with any other spin that lay lowest in PBEsol but that neither of the two could hold, and the hybrid hasn't tested any other charge. The valence-band top is the perfect cell's highest level, moved by r²SCAN's step from its k-point to the true top, and the gap of 1.2 eV is HSE06's by our DFT code. These values leave out spin–orbit coupling, which narrows the ground state's gap by 0.03 eV.", "As the Fermi level rises through the gap, the defect's charge goes from 0 to −1. (0/−1) lies 0.41 eV above the valence-band top and 0.79 eV below the conduction-band bottom. No positive state was found to be stable in the gap (though the crossing (+1/0) lies only 0.01 eV inside the valence band).", "Counting from the valence-band top, the study from r²SCAN's energies, in the same gap, has (+1/−1) at 0.33 eV. Not all of that study's levels are settled.", "At a charge of −1, it has 4 Se at 2.38 Å, where Be had 4 Se at 2.25 Å. At a charge of 0, with one unpaired electron and 37% of the atoms' spin on two Cu and two Se, it has 4 Se at 2.38 Å, where Be had 4 Se at 2.25 Å."], "on_the_method": {"known_error": "This sort of defect wasn't checked systematically, but donors' levels deeper than 0.1 eV were 0.3 eV from measured ones on average, and anion vacancies' 0.5 eV."}}, "run_times": {"this_property": ["Our DFT code, r²SCAN single point (8 atoms, 4×4×4 k-mesh): 7 s on 4 vCPUs (AMD EPYC).", "Our DFT code, HSE06 single point with band energies (8 atoms, 5×5×5 k-mesh, bands at 1 k-point): 70 s on 16 vCPUs (AMD EPYC).", "Our DFT code, r²SCAN single point with band energies (8 atoms, 128 k-points, bands at 4 k-points): 10 s on 4 vCPUs (AMD EPYC).", "Our DFT code, r²SCAN DFPT permittivity and Born charges with their ground state (8 atoms, 4×4×4 k-mesh): 12 min on 4 vCPUs (AMD EPYC).", "Our DFT code, r²SCAN DFPT Γ-point phonons with their ground state (8 atoms, 4×4×4 k-mesh): 11 min on 16 vCPUs (AMD EPYC).", "pydefect, finite-size charge corrections, 26 runs: 2 to 3 s each on 4 vCPUs (AMD EPYC), summing to 64 s.", "Its runs, timed or not, include those on the perfect crystal, and the semilocal search for the defect's structures."]}}